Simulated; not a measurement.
{"formula": "PdSe", "space_group": "P4_2/mbc", "property": "point defect", "of": {"defect": "interstitial Li"}, "method": {"name": "HSE06 supercell at one k-point, with the atoms held where r²SCAN left them after a search in PBEsol, and corrected for its size", "program": "VASP 6.6.1, with our DFT code for the band gap and the permittivities, and pydefect 0.10.1 for the correction", "known_error": "This sort of defect wasn't checked systematically, but donors' levels deeper than 0.1 eV were 0.3 eV from measured ones on average, and anion vacancies' 0.5 eV."}, "notes": ["Charges from +1 to −1 were calculated, in a supercell of 96 atoms whose images lie 13.7 Å apart. There, at one mean-value k-point, away from Γ, VASP relaxed eight defect structures with PBEsol, and then, with r²SCAN, the best at each charge that the defect held. A relaxation stops, often at its first step in the second functional, once it is predicted to gain under 4 meV more in the first or 8 meV in the second, and that gain is counted. One that runs out of steps may have up to 50 meV left. The size correction (after Kumagai and Oba) uses a static permittivity of 20 to 21 by axis, from our DFT code's perturbation theory with r²SCAN. That functional gives this crystal a direct gap of only 0.50 eV, so the permittivity is a rough one, from a coarse k-mesh that avoids the points of high symmetry.", "This method can miss carriers that trap themselves on low-spin Co in its oxides, so it may miss one on Pd here, and a shallow level may in truth be deep.", "Only its likeliest places were calculated, so a lower one may have been missed. Only the nearest neighbours are listed, so longer bonds may be left out.", "A shallow level's depth isn't the hybrid's own, since the model takes its mass and permittivity from the study in r²SCAN."], "caution": "Some of these results are doubtful; see the notes after them.", "values": {"host_band_gap_eV": 0.92, "stable_charges": [1, 0], "transition_levels": [{"charges": "+1/0", "above_valence_band_eV": 0.91, "below_conduction_band_eV": 0.01, "kind": "shallow donor"}]}, "structure": {"cell": {"a": 11.688, "c": 7.057}, "sites": [["Pd", "8g", 0.1128, 0.6128, 0.25], ["Pd", "8h", 0.0448, 0.1303, 0], ["Pd", "8h", 0.2314, 0.3578, 0], ["Se", "8g", 0.4036, 0.9036, 0.25], ["Se", "16i", 0.1103, 0.823, 0.2245]], "relaxed_in": "r²SCAN", "starting_structure": "a measured one from the Crystallography Open Database"}, "ground_state": {"method": "r²SCAN", "program": "our DFT code", "energy_above_hull_meV_per_atom": 0, "magnetic_order": "none"}, "notes_on_the_results": {"notes": ["VASP then ran HSE06 on two of the defect's structures and on the perfect cell, with the atoms held. Those are the states that were stable in r²SCAN or might become so, and the hybrid hasn't tested any other charge. The valence-band top is the perfect cell's highest level, moved by r²SCAN's step from its k-point to the true top, and the gap of 0.9 eV is HSE06's by our DFT code.", "As the Fermi level rises through the gap, the defect's charge goes from +1 to 0. (+1/0) is shallow: no deeper state of its electron was found, and a hydrogen-like model with a calculated band mass of 0.36 free-electron masses binds it by roughly 0.011 eV. No negative state was found to be stable in the gap.", "Counting from the valence-band top, the study from r²SCAN's energies, in the same gap, has (+1/0) shallow, about 0.011 eV from the conduction-band bottom by a hydrogen-like model.", "At a charge of +1, it has 4 Pd at 2.41 to 2.77 Å and 4 Se at 2.45 to 2.69 Å.", "In HSE06 some of the charge is in a band at a charge of 0, so that state is left out.", "These further numbers aren't settled. A state at a charge of 0 isn't counted, since some of the charge is in a band. If it is counted, then by HSE06's own states, at +1 and 0, (+1/0) lies 0.03 eV below the conduction-band bottom. The energy of so spread an electron depends on the cell. At its one k-point, the perfect crystal's lowest empty level lies 0.13 eV above the conduction-band bottom, and the electron gains up to 0.07 eV by exchange with itself.", "Another form of this crystal is 1 meV per atom lower, so this one may be unstable to a distortion that this supercell can't hold.", "The remaining notes are on the crystal's structure and ground state.", "In r²SCAN, a gap as narrow as this crystal's is often half the real one, or less."]}, "run_times": {"this_property": ["Our DFT code, r²SCAN single point (48 atoms, 12 k-points): 3.4 min on 4 vCPUs (AMD EPYC 7R43).", "Our DFT code, HSE06 single point with band energies (48 atoms, 4 k-points, bands at 6 k-points): 9.0 min on 32 vCPUs (AMD EPYC).", "Our DFT code, HSE06 single point (48 atoms, 4 k-points): 3.1 min on 32 vCPUs (AMD EPYC).", "Our DFT code, r²SCAN single point with band energies (48 atoms, 36 k-points, bands at 4 k-points): 2.7 min on 4 vCPUs (Intel Xeon Platinum 8259CL).", "Our DFT code, r²SCAN DFPT permittivity and Born charges with their ground state (48 atoms, 8 k-points): 33 min on 16 vCPUs (AMD EPYC).", "Our DFT code, r²SCAN DFPT Γ-point phonons with their ground state (48 atoms, 8 k-points): 13 min on one H100 GPU.", "pydefect, finite-size charge corrections, 9 runs: 2 to 3 s each on 4 vCPUs (AMD EPYC), summing to 19 s.", "Its runs, timed or not, include those on the perfect crystal, and the semilocal search for the defect's structures."]}}